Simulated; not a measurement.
{"material": "amorphous Si₀.₇Ca₀.₃O₁.₀₃N₀.₄₄ on GaN", "family": "amorphous insulators on GaN and silicon carbide", "design": {"channel": "GaN", "host": "Si", "guest": "Ca", "share": 0.3, "nitrogen": 0.3}, "what": "one cell of amorphous Si₀.₇Ca₀.₃O₁.₀₃N₀.₄₄", "formula": "Ca15N22O52Si35", "method": "Quenched from the melt with the learned potential PET-MAD, which also gave the vibrations, and relaxed with its cell in r²SCAN (our DFT code). The gap with vibrations is from one snapshot, so its difference from the gap at rest is noisy. A gap is at Γ. It passes over one filled level for every 20 anions, and up to as many empty ones that are spread over fewer than ten atoms. The optical permittivity is from r²SCAN in VASP.", "check_against_measurements": {"summary": "Barriers for holes were compared with 18 photoemission values from three groups, mostly of simple oxides on GaN. A change of insulator within one group's values was 0.63 eV off, against 1.03 eV for predicting no change, but among the metal oxides alone it was hardly better than predicting no change. Barriers for electrons failed the same check (1.6 eV off, no better than no change), and oxynitrides, the interface's own dipole and the other properties are unchecked.", "properties": {"barrier for holes": {"bar": "missed, with an error in a change of 0.63 eV, where 0.5 was allowed and predicting no change gives 1.03", "least_change_taken_as_resolved": "0.65 eV"}}, "failed": {"barrier for electrons": "an error in a change of 1.63 eV, against a bar of 0.50 and 1.60 for predicting no change"}}, "known_limit": "Against 12 measured cases on GaN and SiC, ten of this method's conduction edges were within about 0.8 eV, as often high as low. MgO's was about 3 eV too low, and that of an oxide of Al and Ti 1.5 eV too high. So a change in the barrier for electrons between insulators was no better than predicting none.", "caveats": ["By our own rule, a cell is partly crystallised if its cations' strongest Bragg peak is over half a perfect crystal's. Glassy ones have 0.15 to 0.4 of it, and some lie between.", "The hybrid's gaps of these glasses can miss those of real films by about 2 eV either way. Silica's is 9.9 eV against a measured 8.9 (Afanas'ev and Stesmans, 2000), and MgO's barriers on GaN are 2.3 eV for holes and 0.1 for electrons, against a measured 1.2 and 2.8 (Supardan and colleagues, 2019)."], "quench_ps": 14.1, "partly_crystallised": false, "density_g_cm3": 2.607, "optical_permittivity_zz": 2.785, "gap_ev": {"r2scan": 3.96, "hse06": 4.834, "dielectric_dependent_pbe0": 6.513, "dielectric_dependent_pbe0_with_vibrations": 6.324}, "cations": {"Ca": {"anions_around": 5.667, "median_bond_angstrom": 2.403}, "Si": {"anions_around": 4.0, "median_bond_angstrom": 1.672}}, "largest_force_left_ev_angstrom": 0.038, "structure_from_learned_potential": {"lattice_angstrom": [[12.076, 0.0, 0.0], [0.0, 12.076, 0.0], [0.0, 0.0, 12.076]], "sites_fractional": [["O", 0.9124, 0.7951, 0.6768], ["O", 0.907, 0.5245, 0.3759], ["Si", 0.6375, 0.008, 0.7838], ["N", 0.7505, 0.3833, 0.8027], ["Si", 0.1154, 0.7467, 0.1003], ["O", 0.1647, 0.437, 0.2355], ["O", 0.9365, 0.0672, 0.6915], ["Ca", 0.4335, 0.4174, 0.914], ["Ca", 0.9116, 0.9578, 0.0635], ["O", 0.8545, 0.607, 0.5831], ["O", 0.2625, 0.0338, 0.1872], ["O", 0.1291, 0.8277, 0.804], ["Si", 0.7202, 0.5865, 0.6132], ["Ca", 0.1242, 0.1191, 0.7159], ["O", 0.695, 0.9839, 0.282], ["Ca", 0.6686, 0.1571, 0.0031], ["O", 0.4417, 0.0319, 0.0496], ["Si", 0.2698, 0.3143, 0.7445], ["O", 0.4654, 0.7404, 0.5311], ["Ca", 0.9785, 0.5003, 0.0258], ["N", 0.6844, 0.6217, 0.7426], ["O", 0.1204, 0.8583, 0.0179], ["O", 0.5146, 0.2653, 0.012], ["Si", 0.292, 0.6988, 0.2838], ["O", 0.5719, 0.1295, 0.8262], ["O", 0.8892, 0.7781, 0.0023], ["Ca", 0.8891, 0.1903, 0.5601], ["O", 0.1846, 0.0289, 0.8818], ["N", 0.5742, 0.08, 0.4476], ["N", 0.1805, 0.216, 0.2706], ["O", 0.6475, 0.826, 0.6055], ["Ca", 0.0627, 0.1691, 0.0103], ["Si", 0.8809, 0.0538, 0.8166], ["O", 0.5408, 0.3335, 0.7497], ["O", 0.9879, 0.3293, 0.3144], ["O", 0.1426, 0.2932, 0.8047], ["Ca", 0.5158, 0.7606, 0.737], ["Si", 0.6991, 0.3533, 0.5021], ["O", 0.6643, 0.6443, 0.4976], ["N", 0.1366, 0.0044, 0.3805], ["Si", 0.8385, 0.3107, 0.8944], ["O", 0.5982, 0.5108, 0.9243], ["Si", 0.3137, 0.2361, 0.314], ["Si", 0.1436, 0.0709, 0.2538], ["N", 0.0305, 0.0552, 0.1746], ["O", 0.3239, 0.5739, 0.2551], ["Si", 0.6954, 0.0796, 0.3699], ["O", 0.3442, 0.3656, 0.3249], ["Si", 0.442, 0.0382, 0.4037], ["O", 0.7893, 0.3359, 0.0162], ["Si", 0.708, 0.5241, 0.8464], ["O", 0.1643, 0.865, 0.5574], ["Si", 0.4764, 0.2121, 0.7633], ["Si", 0.8837, 0.7356, 0.1273], ["O", 0.6023, 0.8211, 0.3814], ["O", 0.8019, 0.0676, 0.4498], ["N", 0.3568, 0.2379, 0.8242], ["N", 0.2545, 0.7175, 0.4254], ["N", 0.3641, 0.4045, 0.1065], ["Si", 0.1081, 0.9204, 0.8986], ["Si", 0.8793, 0.4028, 0.3389], ["O", 0.0964, 0.6321, 0.0428], ["N", 0.6795, 0.2457, 0.5943], ["O", 0.6975, 0.192, 0.2902], ["N", 0.7677, 0.9722, 0.8151], ["Si", 0.6654, 0.3501, 0.6993], ["Si", 0.3281, 0.1748, 0.5627], ["O", 0.3486, 0.821, 0.8024], ["N", 0.8659, 0.1731, 0.8878], ["N", 0.3622, 0.9327, 0.4658], ["Si", 0.1743, 0.7298, 0.5422], ["Si", 0.9252, 0.7263, 0.5665], ["O", 0.5905, 0.8347, 0.1646], ["Ca", 0.8259, 0.7526, 0.8369], ["Si", 0.2997, 0.4479, 0.222], ["Si", 0.6625, 0.3192, 0.281], ["N", 0.3595, 0.1561, 0.4211], ["O", 0.6158, 0.3614, 0.3993], ["O", 0.5731, 0.3532, 0.1905], ["O", 0.8473, 0.6087, 0.1535], ["Si", 0.0939, 0.3219, 0.2257], ["O", 0.0486, 0.6767, 0.5295], ["O", 0.0086, 0.7703, 0.1838], ["Ca", 0.7098, 0.491, 0.0787], ["Si", 0.3754, 0.7932, 0.4416], ["O", 0.9796, 0.3186, 0.6554], ["Si", 0.2061, 0.5547, 0.7456], ["Si", 0.707, 0.908, 0.1714], ["O", 0.6488, 0.04, 0.651], ["N", 0.6846, 0.451, 0.5979], ["O", 0.045, 0.3229, 0.1026], ["Si", 0.2197, 0.9689, 0.4846], ["O", 0.4057, 0.196, 0.2047], ["N", 0.4672, 0.9896, 0.2733], ["N", 0.4584, 0.1576, 0.6304], ["O", 0.774, 0.3935, 0.2517], ["N", 0.2542, 0.2777, 0.6127], ["O", 0.8086, 0.5668, 0.9241], ["O", 0.2421, 0.0642, 0.5833], ["N", 0.2301, 0.6734, 0.6595], ["Si", 0.4592, 0.3065, 0.1233], ["Ca", 0.3813, 0.9945, 0.8837], ["Ca", 0.8033, 0.9325, 0.6012], ["N", 0.4132, 0.7677, 0.3062], ["Si", 0.0383, 0.3752, 0.7622], ["N", 0.8123, 0.8255, 0.2072], ["O", 0.2972, 0.4503, 0.763], ["O", 0.9819, 0.9782, 0.8875], ["O", 0.8796, 0.7971, 0.4619], ["N", 0.0822, 0.5001, 0.7234], ["O", 0.8264, 0.3399, 0.4522], ["O", 0.2368, 0.6332, 0.8544], ["Ca", 0.965, 0.918, 0.3221], ["Ca", 0.0032, 0.4826, 0.546], ["O", 0.727, 0.9928, 0.0717], ["O", 0.9602, 0.3758, 0.8748], ["Ca", 0.7973, 0.6748, 0.3412], ["Si", 0.2394, 0.7506, 0.7831], ["Si", 0.5975, 0.7637, 0.5029], ["Si", 0.587, 0.1328, 0.5769], ["Si", 0.3933, 0.051, 0.1676], ["Si", 0.5164, 0.8538, 0.2736], ["O", 0.5467, 0.9188, 0.816], ["O", 0.2193, 0.7543, 0.1874]]}, "structure_after_r2scan": {"lattice_angstrom": [[11.598, 0.065, -0.177], [0.065, 12.089, 0.538], [-0.177, 0.538, 12.404]], "sites_fractional": [["O", 0.9204, 0.7862, 0.6752], ["O", 0.9029, 0.5378, 0.3717], ["Si", 0.6474, 0.9894, 0.7821], ["N", 0.7451, 0.3761, 0.8006], ["Si", 0.1068, 0.7169, 0.1066], ["O", 0.1624, 0.4564, 0.2268], ["O", 0.9559, 0.0789, 0.6915], ["Ca", 0.4154, 0.4399, 0.906], ["Ca", 0.9285, 0.9666, 0.0504], ["O", 0.8593, 0.6027, 0.5821], ["O", 0.2556, 0.0473, 0.1906], ["O", 0.1332, 0.7861, 0.8336], ["Si", 0.7213, 0.578, 0.6081], ["Ca", 0.1599, 0.0918, 0.7608], ["O", 0.7343, 0.9894, 0.301], ["Ca", 0.6301, 0.1598, 0.9883], ["O", 0.4451, 0.0491, 0.0575], ["Si", 0.262, 0.3049, 0.7145], ["O", 0.4713, 0.7474, 0.5321], ["Ca", 0.0152, 0.5017, 0.9879], ["N", 0.6852, 0.61, 0.731], ["O", 0.0971, 0.8413, 0.0338], ["O", 0.4916, 0.2865, 0.0074], ["Si", 0.2876, 0.7051, 0.2977], ["O", 0.5602, 0.0977, 0.8222], ["O", 0.8529, 0.7881, 0.9945], ["Ca", 0.9526, 0.1969, 0.5439], ["O", 0.2289, 0.9678, 0.8921], ["N", 0.5868, 0.0852, 0.4473], ["N", 0.1747, 0.2296, 0.2631], ["O", 0.6631, 0.8237, 0.6045], ["Ca", 0.8804, 0.2062, 0.1433], ["Si", 0.895, 0.0538, 0.8098], ["O", 0.5381, 0.3094, 0.7466], ["O", 0.9946, 0.3423, 0.3275], ["O", 0.1342, 0.283, 0.7731], ["Ca", 0.5228, 0.7454, 0.7293], ["Si", 0.7012, 0.3505, 0.5032], ["O", 0.6652, 0.648, 0.4948], ["N", 0.1323, 0.0179, 0.3834], ["Si", 0.8362, 0.2941, 0.8911], ["O", 0.5955, 0.5084, 0.9129], ["Si", 0.3122, 0.247, 0.3066], ["Si", 0.1347, 0.0849, 0.2546], ["N", 0.0082, 0.067, 0.1908], ["O", 0.3325, 0.5857, 0.267], ["Si", 0.7137, 0.0863, 0.3783], ["O", 0.3489, 0.3734, 0.3159], ["Si", 0.4474, 0.0481, 0.4032], ["O", 0.78, 0.309, 0.0093], ["Si", 0.7101, 0.5126, 0.8386], ["O", 0.1697, 0.8674, 0.5615], ["Si", 0.4675, 0.1905, 0.7493], ["Si", 0.8503, 0.7361, 0.117], ["O", 0.6071, 0.8343, 0.3839], ["O", 0.8255, 0.0811, 0.4588], ["N", 0.3376, 0.2066, 0.7944], ["N", 0.2578, 0.7226, 0.4353], ["N", 0.3634, 0.4345, 0.1047], ["Si", 0.1203, 0.8895, 0.9093], ["Si", 0.8805, 0.4165, 0.3423], ["O", 0.1472, 0.6223, 0.0375], ["N", 0.6816, 0.2408, 0.5967], ["O", 0.7151, 0.1984, 0.289], ["N", 0.7871, 0.9619, 0.8051], ["Si", 0.6637, 0.3396, 0.6954], ["Si", 0.3226, 0.1803, 0.5495], ["O", 0.3658, 0.7827, 0.8257], ["N", 0.8569, 0.1583, 0.8824], ["N", 0.3651, 0.9413, 0.4653], ["Si", 0.18, 0.7341, 0.5504], ["Si", 0.9242, 0.7257, 0.5675], ["O", 0.6015, 0.8687, 0.1748], ["Ca", 0.8175, 0.7521, 0.8286], ["Si", 0.3027, 0.4691, 0.2183], ["Si", 0.6652, 0.3242, 0.2817], ["N", 0.36, 0.163, 0.4145], ["O", 0.6167, 0.3564, 0.3952], ["O", 0.5767, 0.3539, 0.1832], ["O", 0.7621, 0.6388, 0.1564], ["Si", 0.0886, 0.3431, 0.2263], ["O", 0.0525, 0.6805, 0.5316], ["O", 0.9803, 0.6843, 0.1524], ["Ca", 0.7091, 0.4909, 0.0687], ["Si", 0.3775, 0.8048, 0.4412], ["O", 0.953, 0.3395, 0.647], ["Si", 0.2096, 0.5402, 0.7372], ["Si", 0.727, 0.9345, 0.1836], ["O", 0.6435, 0.0267, 0.6517], ["N", 0.6807, 0.4454, 0.5913], ["O", 0.0089, 0.3493, 0.1187], ["Si", 0.2191, 0.9779, 0.488], ["O", 0.3999, 0.2113, 0.1985], ["N", 0.4735, 0.0096, 0.2763], ["N", 0.4567, 0.1536, 0.6175], ["O", 0.7793, 0.3995, 0.2484], ["N", 0.2476, 0.2892, 0.5819], ["O", 0.8164, 0.5517, 0.9174], ["O", 0.2364, 0.0692, 0.5806], ["N", 0.2371, 0.6714, 0.6699], ["Si", 0.4521, 0.3261, 0.1187], ["Ca", 0.4161, 0.9407, 0.9165], ["Ca", 0.8196, 0.9414, 0.6073], ["N", 0.4077, 0.7877, 0.3064], ["Si", 0.0249, 0.3714, 0.7529], ["N", 0.837, 0.8431, 0.1991], ["O", 0.3022, 0.4344, 0.7371], ["O", 0.0095, 0.9757, 0.8761], ["O", 0.8729, 0.8034, 0.4644], ["N", 0.0757, 0.4996, 0.7239], ["O", 0.8305, 0.345, 0.4517], ["O", 0.2551, 0.5881, 0.8533], ["Ca", 0.9478, 0.9427, 0.3372], ["Ca", 0.0102, 0.49, 0.5398], ["O", 0.7425, 0.0366, 0.093], ["O", 0.9612, 0.3616, 0.8708], ["Ca", 0.7873, 0.6903, 0.3361], ["Si", 0.2499, 0.7207, 0.8006], ["Si", 0.6079, 0.7707, 0.5049], ["Si", 0.5913, 0.1304, 0.5745], ["Si", 0.3898, 0.0697, 0.1687], ["Si", 0.519, 0.8729, 0.2769], ["O", 0.5724, 0.8849, 0.8234], ["O", 0.1858, 0.7467, 0.2128]]}, "run_times": ["r²SCAN and HSE06 on the channel's crystal in our DFT code (4 atoms): 11 s on 16 vCPUs (Intel Xeon).", "melt, quench and vibrations of the glass with PET-MAD, 6 runs (124 atoms): 1,446 to 1,558 s each on 4 vCPUs (Intel Xeon).", "r²SCAN relaxation of the glass in our DFT code, 6 runs (124 atoms): 259 to 602 s each on 16 vCPUs (Intel Xeon).", "levels of the glass in our DFT code, once with HSE06 and twice with dielectric-dependent PBE0, 6 runs (124 atoms): 374 to 1,084 s each on 16 vCPUs (Intel Xeon).", "melt and quench of the insulator on the channel with PET-MAD, 10 runs (300 atoms): 548 to 1,594 s each on 16 vCPUs (AMD EPYC, Intel Xeon).", "r²SCAN relaxation of the stack in our DFT code, 10 runs (390 atoms): 411 to 1,501 s each on 16 vCPUs (Intel Xeon)."]}